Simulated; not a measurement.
{"conductor": "Re (hcp)", "boundary": "(21-33) twin boundary", "disorientation_deg": 66, "series": ["The resistance of grain boundaries in Re (hcp): twins by 180° about the boundary's normal", "The resistance of the (21-33) twin boundary in hcp conductors"], "method": "Landauer transmission at zero bias between two semi-infinite perfect crystals, from plane-wave PAW DFT in our DFT code, in r²SCAN, PBEsol, LAK (the meta-GGA of Lebeda, Aschebrock and Kümmel) and PBEsol+SOC (with spin–orbit coupling), all on one structure. The junction's potential comes from a slab of 124 atoms, with about 15 Å or more of each crystal, k-points that span 38 Å or more, a Gaussian smearing of 0.1 eV and no search for lower electronic states. Each crystal's potential comes from a bulk run of its own. The plane waves fade out smoothly around 420 eV in r²SCAN, 330 eV in PBEsol, 570 eV in LAK and 330 eV in PBEsol+SOC. The conductance per area, G, is averaged over the electrons' energies at 300 K, with the atoms at rest, and is summed over 648 inequivalent k-points in r²SCAN, which the program refined. With G₁ and G₂ the perfect crystals' ballistic conductances, the specific resistance is 1/G − (1/G₁ + 1/G₂)/2, a formula that takes the arriving electrons' directions to be randomised. 1 fΩ m² is 10⁻¹⁵ Ω m². In r²SCAN, PBEsol, LAK and PBEsol+SOC we left out the program's second self-consistent run, at 300 K and on refined k-points.", "structure_found_by": "The clean boundary is flat, ordered and at 0 K. 931 trials on interatomic potentials, ranked by the learned potential PET-MAD, proposed its forms. r²SCAN relaxed the best in a periodic bicrystal, whose boundaries are about 12 Å apart, and this is the lowest that ended soundly, or the simplest that ties with it. It was then set between two perfect crystals at r²SCAN's lattice, which were held at the offset of that bicrystal's grains, and r²SCAN relaxed the 19 Å between them again, in a slab with about 7 Å or more of each.", "tests": "On 15 ordered grain boundaries in 11 conductors, 25 Å of each crystal in the slab changed the resistance by at most 0.5%. Relaxing a region about 10 Å thicker around each of those boundaries changed its resistance by at most 2%. As a second code, SIESTA with TBtrans repeated 200 of our smaller ordered boundaries in PBEsol, on the same structures and by the same formula. Of those, 95 had a guest, and 183 were drawn at random. It gave no result on 2 more. Our DFT code's whole resistance differed from SIESTA's by a median 1.3%, and by at most 20%.", "lab_check": "This method missed its lab check. As a share of what measured polycrystals show for each boundary crossed, which is itself uncertain by up to twofold, the median resistance of clean coincidence boundaries was about 90% in Al, 20% in Cu and 20% in Ni. Against less certain measurements it was about 50% in Au and 80% in Mo. Aluminium's coherent twin resisted 9 times as much as in its one measurement, in each of two programs. Earlier studies by this method missed too, as real boundaries in bulk metals resisted more than the calculated ones.", "results": {"r²SCAN": {"specific_resistance_fOhm_m2": 1.02, "conductance_per_fOhm_m2": 0.544, "perfect_crystal's_ballistic_conductance_per_fOhm_m2": 1.22, "percent_of_channels_reflected": 55.5, "program's_estimate_of_the_k_sum's_error_in_the_conductance_percent": 0.8}, "PBEsol": {"specific_resistance_fOhm_m2": 0.97, "conductance_per_fOhm_m2": 0.5665, "perfect_crystal's_ballistic_conductance_per_fOhm_m2": 1.26, "percent_of_channels_reflected": 55.0, "program's_estimate_of_the_k_sum's_error_in_the_conductance_percent": 0.8}, "LAK": {"specific_resistance_fOhm_m2": 1.15, "conductance_per_fOhm_m2": 0.4941, "perfect_crystal's_ballistic_conductance_per_fOhm_m2": 1.14, "percent_of_channels_reflected": 56.8, "program's_estimate_of_the_k_sum's_error_in_the_conductance_percent": 0.7}, "PBEsol+SOC": {"specific_resistance_fOhm_m2": 1.26, "conductance_per_fOhm_m2": 0.4384, "perfect_crystal's_ballistic_conductance_per_fOhm_m2": 0.975, "percent_of_channels_reflected": 55.0, "program's_estimate_of_the_k_sum's_error_in_the_conductance_percent": 0.8}}, "range_across_methods_as_percent_of_their_mean": 26.0, "resistivity_that_one_such_boundary_across_a_line_every_10_nm_would_add_uOhm_cm": {"r²SCAN": 10.2, "PBEsol": 9.7, "LAK": 11.5, "PBEsol+SOC": 12.6}, "copper_calculated_likewise": {"boundary": "Σ5 (210)[001] symmetric tilt boundary", "specific_resistance_fOhm_m2": {"r²SCAN": 0.142, "PBEsol": 0.14, "LAK": 0.146}, "this_boundary's_over_that": {"r²SCAN": 7.2, "PBEsol": 6.9, "LAK": 7.9}}, "the_boundary": {"about": "In r²SCAN, for the clean boundary in the periodic bicrystal. A bond joins atoms within 3.32 Å. An atom is disturbed if its neighbours lie, as a root mean square, over a tenth of the shortest bond from their places in either grain.", "lattice_constants_A": [2.758, 2.758, 4.462], "energy_J_m2": 1.503, "excess_volume_A3_per_A2": 0.12, "repeat's_area_A2": 38.1, "the_boundary's_plane_is": "a mirror", "disturbed_atoms_per_nm2": 31.5, "net_bonds_missing_per_nm2": 10.5, "shortest_distances_A": {"bicrystal": {"Re–Re": 2.55}, "bulk": {"Re–Re": 2.74}}}, "its_electrons": {"method": "r²SCAN", "percent_reflected_at_0.15_eV_below_the_Fermi_level_at_it_and_0.15_eV_above": [56, 56, 55], "least_and_most_Bader_charge_e": {"between_the_crystals": {"Re": [-0.05, 0.03]}, "in_the_lower_crystal": {"Re": 0.01}}}, "structure": {"repeat_in_the_plane_A": [[5.2457, 0.0, 0.0], [0.7252, 7.2616, 0.0]], "lower_crystal": {"fills_the_heights_below_A": 3.149, "vectors_A": [[-5.2457, 0.0, 0.0], [-0.7252, -7.2616, 0.0], [0.7252, 2.5469, 0.7718]], "atoms_A": [["Re", 1.674, 5.595, 5.915], ["Re", 3.572, 3.834, 5.014]]}, "atoms_between_A": [["Re", 2.85, 5.996, 3.481], ["Re", 5.481, 5.214, 3.589], ["Re", 2.852, 1.283, 4.243], ["Re", 0.232, 0.504, 4.368], ["Re", 3.571, 3.827, 5.017], ["Re", 0.938, 3.061, 5.156], ["Re", 4.323, 6.369, 5.778], ["Re", 1.671, 5.591, 5.913], ["Re", 4.323, 1.663, 6.538], ["Re", 1.682, 0.872, 6.681], ["Re", 5.042, 4.207, 7.363], ["Re", 2.42, 3.435, 7.486], ["Re", 5.739, 6.754, 8.106], ["Re", 3.132, 5.933, 8.198], ["Re", 0.532, 2.079, 8.822], ["Re", 3.152, 1.264, 8.976], ["Re", 1.298, 4.546, 9.746], ["Re", 3.834, 3.797, 9.915], ["Re", 1.988, 7.153, 10.286], ["Re", 4.538, 6.217, 10.49], ["Re", 1.998, 2.41, 11.155], ["Re", 4.688, 1.571, 11.196], ["Re", 0.915, 6.396, 12.473], ["Re", 2.746, 0.223, 12.473], ["Re", 5.333, 3.947, 12.473], ["Re", 2.85, 4.72, 12.473], ["Re", 4.688, 1.571, 13.749], ["Re", 1.998, 2.41, 13.79], ["Re", 4.538, 6.217, 14.455], ["Re", 1.988, 7.153, 14.659], ["Re", 3.834, 3.797, 15.03], ["Re", 1.298, 4.546, 15.199], ["Re", 3.152, 1.264, 15.969], ["Re", 0.532, 2.079, 16.123], ["Re", 3.132, 5.933, 16.747], ["Re", 5.739, 6.754, 16.839], ["Re", 2.42, 3.435, 17.459], ["Re", 5.042, 4.207, 17.582], ["Re", 1.682, 0.872, 18.264], ["Re", 4.323, 1.663, 18.407], ["Re", 1.671, 5.591, 19.032], ["Re", 4.323, 6.369, 19.167], ["Re", 0.938, 3.061, 19.789], ["Re", 3.571, 3.827, 19.928], ["Re", 0.232, 0.504, 20.577], ["Re", 2.852, 1.283, 20.702], ["Re", 5.481, 5.214, 21.356], ["Re", 2.85, 5.996, 21.464]], "upper_crystal": {"fills_the_heights_above_A": 21.796, "vectors_A": [[5.2457, 0.0, 0.0], [0.7252, 7.2616, 0.0], [-0.7252, -2.5469, 0.7718]], "atoms_A": [["Re", 4.297, 1.666, 18.387], ["Re", 2.399, 3.427, 17.487]]}}, "run_times": ["r²SCAN relaxation between two leads, in our DFT code (84 atoms): 201 s on 32 vCPUs (AMD EPYC 9755).", "r²SCAN transmission in our DFT code (124 atoms): 2,586 s on 32 vCPUs (Intel Xeon).", "PBEsol transmission in our DFT code (124 atoms): 2,232 s on 32 vCPUs (Intel Xeon).", "LAK transmission in our DFT code (124 atoms): 1,226 s on 32 vCPUs (AMD EPYC).", "PBEsol+SOC transmission in our DFT code (124 atoms): 726 s on one H100."]}